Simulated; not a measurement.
{"formula": "Ag3TaS4", "space_group": "P-43m", "property": "lattice thermal conductivity", "of": {"temperature_K": 300}, "method": {"name": "the phonons' Boltzmann equation with three-phonon, four-phonon and isotope scattering, and wave-like tunnelling between branches, on forces from r²SCAN+rVV10", "program": "The DFT code, phono3py 4.13 and FourPhonon 1.3, with our own scripts for the force constants", "known_error": "In our test of r²SCAN near 300 K on 7 crystals with such strongly damped phonons, it was typically a factor of 1.4 from the measured value, and mostly too low."}, "notes": ["The crystal is taken as perfectly ordered, and any mixing of its elements on one kind of site, as in a solid solution, would usually lower the conductivity, and greatly if their masses differ widely.", "The conductivity is a mean over directions, for the perfect lattice as it is at 0 K, whether or not that survives to this temperature.", "The force constants were fitted to the forces in 78 randomly displaced supercells, with Born charges found by perturbation theory with r²SCAN.", "The strongest bonds set the cubic forces' share, which says little of a loosely held atom.", "The carriers' medians are weighted by the heat that each mode carries, and that of the free path needn't be the product of the other two. These medians follow whichever modes still carry the heat, so more scattering can raise them.", "Branches are counted from the lowest at each wavevector.", "The phonons' mesh has 1,331 wavevectors, and a listed mode's share of the heat is that of all its equivalent wavevectors together. The modes nearest Γ also stand for the longer waves that the mesh misses, so their shares, and those of the lowest frequencies, depend on the mesh. The four-phonon rates are sampled at random, so the lifetime and share of a mode that is scattered mostly that way can be far off.", "Tunnelling between branches is in the conductivity, and is left out of the shares of the heat and of the medians.", "Wavevectors q are in the reciprocal axes of the conventional cell.", "The values leave out spin–orbit coupling.", "The remaining notes are on the crystal's structure and ground state.", "r²SCAN+rVV10 puts Cu's and Ag's filled d levels too high, so such a compound's gap is typically 0.6 to 1.1 eV too narrow, and can close."], "caution": "Some of these results are doubtful; see the notes after them.", "structure": {"cell": {"a": 6.015}, "sites": [["Ag", "3c", 0, 0.5, 0.5], ["Ta", "1b", 0.5, 0.5, 0.5], ["S", "4e", 0.2762, 0.2762, 0.2762]], "relaxed_in": "r²SCAN+rVV10", "starting_structure": "a calculated one, made by putting other elements into a structure from the Materials Project or the Crystallography Open Database and relaxing it with the learned potential PET-OMat"}, "values": {"conductivity_W_per_m_K": 1.7, "isotopically_pure_conductivity_W_per_m_K": 1.7, "conductivity_in_100_nm_grains_W_per_m_K": 1.0, "frequency_below_which_heat_is_carried_in_100_nm_grains_cm-1": {"50%": 23, "90%": 50}, "percent_of_heat_by_the_lowest_three_branches_in_100_nm_grains": 76, "lattice_thermal_diffusivity_mm2_per_s": 1.2, "isochoric_heat_capacity_MJ_per_m3_K": 1.4, "heat_carriers": {"median_free_path_nm": 60, "median_speed_km_per_s": 1.6, "median_lifetime_ps": 37, "percent_of_heat_capacity_that_carries_half_the_heat": 0.55}, "frequency_below_which_heat_is_carried_cm-1": {"50%": 20, "90%": 44}, "percent_of_heat_by_frequency_cm-1": {"0 to 10": 16, "10 to 20": 36, "20 to 30": 28, "30 to 40": 6, "40 to 50": 7, "50 to 60": 4, "over 60": 3}, "percent_of_heat_by_branch": {"1": 31, "2": 34, "3": 21, "4": 5, "5": 4, "6": 3, "7 to 24": 2}, "modes_that_carry_the_most_heat": [{"branch": 3, "at": "q = (1/11, 1/11, 0)", "equivalent_wavevectors": 12, "frequency_cm-1": 20, "speed_km_per_s": 2.6, "lifetime_ps": 53, "percent_of_heat": 6.5}, {"branch": 2, "at": "q = (2/11, 1/11, 0)", "equivalent_wavevectors": 24, "frequency_cm-1": 19, "speed_km_per_s": 2.4, "lifetime_ps": 43, "percent_of_heat": 6.4}, {"branch": 3, "at": "q = (1/11, 0, 0)", "equivalent_wavevectors": 6, "frequency_cm-1": 17, "speed_km_per_s": 3.3, "lifetime_ps": 56, "percent_of_heat": 6.1}, {"branch": 1, "at": "q = (1/11, 0, 0)", "equivalent_wavevectors": 6, "frequency_cm-1": 6, "speed_km_per_s": 1.1, "lifetime_ps": 460, "percent_of_heat": 5.4}, {"branch": 2, "at": "q = (1/11, 0, 0)", "equivalent_wavevectors": 6, "frequency_cm-1": 6, "speed_km_per_s": 1.1, "lifetime_ps": 460, "percent_of_heat": 5.4}, {"branch": 1, "at": "q = (1/11, 1/11, 0)", "equivalent_wavevectors": 12, "frequency_cm-1": 8, "speed_km_per_s": 1.1, "lifetime_ps": 220, "percent_of_heat": 4.7}, {"branch": 2, "at": "q = (1/11, 1/11, 0)", "equivalent_wavevectors": 12, "frequency_cm-1": 15, "speed_km_per_s": 2.0, "lifetime_ps": 50, "percent_of_heat": 3.5}, {"branch": 3, "at": "q = (1/11, 1/11, 1/11)", "equivalent_wavevectors": 8, "frequency_cm-1": 23, "speed_km_per_s": 2.4, "lifetime_ps": 49, "percent_of_heat": 3.1}], "heat_capacity_weighted_anharmonic_linewidth_percent_of_frequency": 5.0, "cubic_forces_at_classical_thermal_displacements_percent_of_harmonic": 19, "four_phonon_percent_of_heat_carrying_phonons_scattering": 36, "tunnelling_percent_of_conductivity": 6}, "ground_state": {"method": "r²SCAN+rVV10", "program": "dft", "energy_above_hull_meV_per_atom": 34, "magnetic_order": "none"}, "notes_on_the_results": {"notes": ["The conductivity would be 66% higher without four-phonon scattering, and 1% lower in the relaxation-time approximation.", "Our own correction for the longest sound waves, which phono3py's mesh samples poorly, gives 13% of the conductivity.", "The grains' walls are taken to scatter every phonon. The conductivity in grains includes 0.10 W/(m K) of tunnelling, which was calculated again with the walls' scattering added to the modes' widths.", "Tunnelling isn't calculated again for the mean values without four-phonon scattering and with one isotope of each element, but is held at 0.10 W/(m K).", "By the fitted force constants, the lowest optical mode at Γ is 37 cm⁻¹, with 90% of its kinetic energy on Ag; and the lowest mode of the waves that double the cell, at M, is 12 cm⁻¹, with 85% of its kinetic energy on Ag and 15% on S. Under 40 cm⁻¹ the fit can be off by tens of cm⁻¹, and can hide a weak instability. A mode can be low because its atoms are heavy, so these shares needn't show which atom is held most loosely.", "At 300 K its phonons are strongly damped. Heat then also shifts their frequencies, which is left out, and can change the value by a third or more.", "In its harmonic spectrum, by frozen waves, a mode at Γ or on the zone's boundary is too soft, beside the calculation's noise, to be sure of its frequency or that it's real."]}, "run_times": {"this_property": ["Drawing of randomly displaced supercells: 1 s on 4 vCPUs (AMD EPYC).", "r²SCAN+rVV10 single point, 66 runs: from 7 s (24 atoms, 12 k-points) to 29 s (40 atoms, 6 k-points) on 16 vCPUs, summing to 11 min.", "r²SCAN+rVV10 single point, 16 runs: from 12 s (24 atoms, 2×2×2 k-mesh) to 25 s (32 atoms, 6 k-points) on 4 vCPUs (AMD EPYC), summing to 4.8 min.", "r²SCAN DFPT permittivity and Born charges with their ground state (8 atoms, 5×5×5 k-mesh, further k-points of its own for the field's response): 20 s on 4 vCPUs (AMD EPYC).", "phono3py and FourPhonon, phonon Boltzmann transport with three-phonon scattering and randomly sampled four-phonon processes, after a fit of force constants to given forces (8 atoms, 1,331 three-phonon q-points): 50 s on 16 vCPUs (Intel Xeon).", "Together these used 3.6 vCPU-hours."]}}